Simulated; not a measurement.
{"formula": "Sr2AlUS6", "space_group": "P2_1/c", "property": "refractive index and optical absorption", "method": {"name": "r²SCAN by independent particles, moved to HSE06's gap, without excitons, local fields, phonons or spin–orbit coupling", "program": "dft", "known_error": "We have no test on magnets, and in our tests on 54 other crystals with direct gaps over 1.2 eV, it missed the refractive index measured below the gap by 3% on average."}, "notes": ["In a magnet one shift for all transitions is crude, and those within an ion's own shell, which colour many such crystals, are missing. With uranium, spin–orbit coupling could lower the edge by anything from almost nothing to about 1.2 eV, and no value from this spectrum is corrected for that. If p, d or f levels of uranium form a band edge, spin–orbit coupling mixes them, which can brighten a weak or forbidden transition, though not one that parity forbids. r²SCAN misplaces the f levels of uranium, so the transitions from or to them are unreliable.", "Spin–orbit coupling, which is left out, splits a partly filled f shell, and may change the gap and this spectrum markedly.", "The onsets share the error of HSE06's gap. We have no test on such magnets, and in our tests on four magnetic dioxides of actinides HSE06 missed the measured gap by 0.3 eV on average.", "Coordinates of k are in the reciprocal axes of the conventional cell.", "The remaining notes are on the crystal's structure and ground state.", "A partly filled 5f shell has several states in r²SCAN, and a calculation can end in one that is up to 0.1 eV per atom above the lowest, with another gap and another ranking of the magnetic orders.", "The ground state's moments on uranium are the spins alone, without the orbital moments that spin–orbit coupling brings. The real moments on uranium, and their order, may be quite different, or they may vanish.", "r²SCAN puts the filled 5f levels of uranium too high and the empty ones too low, so the real gap may be much wider than r²SCAN's.", "With spin–orbit coupling a gap in r²SCAN is usually too narrow, so it needn't be nearer the real one than the gap without.", "r²SCAN can choose the wrong magnetic order, or give one to a crystal that really has none."], "values": {"refractive_index_at_long_wavelengths": 2.47, "electronic_permittivity": 6.08, "refractive_index_at_589_nm": 2.64, "refractive_index_at_589_nm_by_polarisation": {"at 8° from a": 2.64, "along b": 2.64, "nearly perpendicular to the ab plane": 2.65}, "birefringence_at_long_wavelengths": 0.014, "birefringence_at_589_nm": 0.018, "abbe_number": null, "onset_of_direct_absorption_at_1_per_μm_eV": 2.9, "onset_above_band_gap_eV": 0.59, "onset_of_direct_absorption_at_10_per_μm_eV": 3.12, "direct_absorption_at_589_nm_per_μm": 0, "efficiency_of_an_ideal_solar_cell_0.5_μm_thick_by_direct_absorption_percent": 4.9}, "structure": {"cell": {"a": 6.769, "b": 7.055, "c": 11.795, "beta": 124.49}, "sites": [["Sr", "4e", 0.2263, 0.0699, 0.7469], ["Al", "2a", 0, 0, 0], ["U", "2d", 0.5, 0, 0.5], ["S", "4e", 0.1463, 0.21, 0.4555], ["S", "4e", 0.2483, 0.6928, 0.4562], ["S", "4e", 0.3267, 0.0154, 0.2399]], "relaxed_in": "r²SCAN", "starting_structure": "a calculated one from the Alexandria database"}, "ground_state": {"method": "r²SCAN", "program": "dft", "energy_above_hull_meV_per_atom": 46, "magnetic_order": "antiferromagnetic"}, "notes_on_the_results": {"notes": ["Every transition is moved up by 1.19 eV, which makes the least direct gap 2.40 eV, as in HSE06. The band gap in HSE06 is 2.31 eV, and without phonons nothing is absorbed between the two.", "The transition across r²SCAN's least direct gap, at the zone-boundary point k = (0, 0.5, 0.5), is forbidden or nearly so: its Kane energy 2|p|²/m is under 0.01 eV. No transition at that point up to 3.0 eV higher has a mean Kane energy of 1 eV.", "Direct absorption that is under 1 per μm, but can still matter in a thick piece, begins at the least direct gap of 2.40 eV.", "The polarisations' onsets lie close together: their spread, from where one reaches 1 per μm to where all do, is 0.06 eV.", "Up to 9 eV, the mean ε₂, smoothed by 0.1 eV, has peaks of 5.9 at 3.7 eV, 7.4 at 6.1 eV and 7.1 at 7.9 eV.", "The mean index rises by 0.1789 from 656 to 486 nm, for an Abbe number of 9.2, which doesn't count, since the crystal absorbs at or near those wavelengths.", "Sunlight (AM1.5G) offers 8.8 mA/cm² above the band gap of 2.31 eV, of which a film 500 nm thick on a mirror, with no reflection at its front, absorbs 2.7 by direct transitions. With only the radiative loss of a perfect absorber with that gap, a film's efficiency would be 4.9%."]}, "run_times": {"this_property": ["HSE06 single point with band energies, 2 runs (20 atoms, 18 k-points, bands at 6 k-points, spin-polarised): 9.8 to 13 min each on 16 vCPUs (Intel Xeon).", "PBEsol+U single point, 2 runs (20 atoms, 8 k-points, spin-polarised): 36 to 43 s each on 4 vCPUs.", "PBEsol+U search for the lowest filling of the orbitals (20 atoms, 8 k-points, spin-polarised, light settings): 41 s on 4 vCPUs (Intel Xeon).", "r²SCAN single point with independent-particle optics, 2 runs (20 atoms, 90 k-points, spin-polarised): 2.5 min (1 k-point for the optics, 74 empty bands) and 24 min (130 empty bands, k·p interpolation between the k-points) on 16 vCPUs (Intel Xeon).", "Together these used 13 vCPU-hours."]}}